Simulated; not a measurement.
{"title": "Infrared bands of the groups that end β-Si₃N₄(0001) with 6.0 OH and 6.0 NH per nm²", "sort": "a face's ending", "surface": "β-Si₃N₄(0001) with 6.0 OH and 6.0 NH per nm²", "series": [{"series": "faces that are ended with OH", "what_changes": "the surface", "here": "β-Si₃N₄(0001) with 6.0 OH and 6.0 NH per nm²"}], "method": {"structures": "The slab was cut from the bulk crystal, with five atomic planes. Its lowest layers are held at the bulk's places, and their cut bonds are capped with H. Its top was annealed with the learned potential PET-MAD-S 1.6, and r²SCAN+rVV10 then chose among several forms. The crystal's own narrow channels run straight through the slab, to its held back. Its lowest empty level lies at its back. r²SCAN+rVV10 in our DFT code relaxed the slab. The periodic cell is 13.16 by 13.16 Å at 120°, with about 10 Å of vacuum along z. For this record each method relaxed all but the 60 held atoms again, in that same cell, by our quasi-Newton optimiser on VASP's forces, to 0.015 eV/Å unless a doubt says otherwise.", "dft": "Plane-wave PAW DFT in VASP 6.6.1, with a cutoff of 520 eV, the Γ point alone, Gaussian smearing of 0.01 eV, a dipole correction, and no spin unless a note says so. A value is r²SCAN+rVV10's unless it names another method.", "vibrations": "Each method's force constants are from central differences of its forces, at ±0.03 Å, or ±0.015 Å for an H on C, N, O, F or another H. Only the atoms whose positions are listed move: the top's ending groups, and usually the atoms that hold them. The others are held in place, and atoms that a translation of the slab relates share their constants.", "bands": "A band gathers nearby modes with one assignment, and gives their summed intensity and their mean wavenumber, weighted by the intensities of r²SCAN+rVV10's modes. Another method's modes, and those with every moving H replaced by D, are matched by overlap, and left out where that is poor. Modes under 300 cm⁻¹ aren't given, nor the slab's own, nor most that are dark because like groups move out of phase. A band's coupling is the kinetic energy that the held neighbours would have as free masses, as a share of its own. It's stated from 4%, where the band is less sure, and the band is left out from 8%, or from 30% for a ligand's own motion. Some that are given still lie among the slab's own phonons, and would mix with them.", "assignments": "Our code makes the assignments, by each bond's share of the potential energy and the bends' kinetic energies. Shares are rough for bends, and for bonds in a ring or a bridge, so a name with a share under half is unsure too. “On” lists a group's bonded neighbours, and a dash says nothing of a bond's order. Symmetric and antisymmetric compare a bridge's bonds to like atoms, and otherwise the like bonds of the atom that is named first. A skeletal bend changes the directions of the named atom's bonds to heavy atoms. Its share is scaled down above 1100 cm⁻¹, where such motion is mostly recoil. A group is called hydrogen-bonded if its H points towards a C, N, O or F within 2.2 Å, and weakly so within 2.6 Å. Those limits are 2.3 and 2.9 Å for a heavier chalcogen or halogen, and 1.8 and 2.05 Å for a hydride. A force constant is the Cartesian one between the bond's two atoms, along the bond, and not a valence one.", "intensities": "An intensity is the usual double-harmonic one, per mole of cells, for only the named directions of the field. The normal one is from the slope of the whole cell's dipole, so it includes the slab's screening, and is that for a field in the vacuum. The in-plane one sums both directions, from PBEsol's Born charges by perturbation theory, with no dipole correction. These are rough on so few k-points, and what their sum misses zero by is taken off the slab's own heavy atoms. ", "anharmonicity": "“With anharmonicity” is an estimate for stretches of H, which takes each bond as a Morse oscillator whose exponent is from DFT's forces at ±0.06 Å, with one exponent for all of a carbon's H. It's rough for hydrogen-bonded groups."}, "known_errors": ["Against 27 measured bands of groups on oxides and nitrides, mostly as powders or films, r²SCAN+rVV10's wavenumbers (with anharmonicity for stretches of H, and otherwise harmonic) are a median 1.5% off, or 27 cm⁻¹, with 11 too high. 25 are within 6%, and the worst is 9% off. Of 24 differences of 20 cm⁻¹ or more between like bands, 19 have the right sign, and their median error is 60%. 2 more measured bands couldn't be matched with a calculated one. 1 hadn't finished, and couldn't turn the verdict. That missed our marks, which were a median of 2.5%, nine in ten within 6%, four signs in five, and differences to 50%.", "Intensities weren't checked on surfaces. In 21 measured bands of 8 small gases, r²SCAN+rVV10's are a median 18% off, and lie between 0.7 and 1.6 times the measured ones, which are themselves unsure by 10 to 20%.", "On 10 structures, letting one more shell of atoms move moved the bands above 1200 cm⁻¹ by a median of under 0.1% (at most 0.9%), and moved or split the lower ones by a median 0.7% (at most 7.4%). The former's intensities of over 10 km/mol changed by a median of under 1% (at most 87%).", "On 10 structures, a cutoff of 800 eV with finer grids (or on a metal a finer k-mesh and semicore shells) moved the bands above 1200 cm⁻¹ by a median 0.4% (at most 0.9%), and moved or split the lower ones by a median 0.2% (at most 2.1%). The former's intensities of over 10 km/mol changed by a median 3% (at most 25%).", "Wavenumbers are unscaled, and are for this one structure at rest, with its periodic images moving in phase. Overtones, Fermi resonances, line widths, temperature, other conformers and sites, and coupling to groups that are held are all left out."], "on_this_surface": {"moving_atoms": "Si₉N₉H₁₈O₉", "modes_given": "66 of 135", "bands": [{"assignment": "O–H stretch of hydrogen-bonded OH on Si", "at": "O133 O134 O135 O139 O140 O141 O145 O146 O147", "modes": 9, "harmonic_per_cm": {"r²SCAN+rVV10": 3610, "rev-vdW-DF2": 3435, "PBEsol": 3274}, "range_per_cm": [3600, 3617], "by_field_per_cm": {"normal": 3600, "in_plane": 3610}, "with_anharmonicity_per_cm": 3395, "harmonic_with_D_per_cm": 2626, "normal_intensity_km_per_mol": {"r²SCAN+rVV10": 44, "rev-vdW-DF2": 70, "PBEsol": 230}, "in_plane_intensity_km_per_mol": {"PBEsol": 7900}, "bond_Å": {"r²SCAN+rVV10": 0.971, "rev-vdW-DF2": 0.985, "PBEsol": 0.996}, "force_constant_eV_per_Å2": 44.1, "hydrogen_bond": "2.00 Å from H to N"}, {"assignment": "N–H stretch of hydrogen-bonded NH on two Si", "at": "N97 N98 N99 N100 N101 N102 N103 N104 N105", "modes": 9, "harmonic_per_cm": {"r²SCAN+rVV10": 3405, "rev-vdW-DF2": 3276, "PBEsol": 3213}, "with_anharmonicity_per_cm": 3238, "harmonic_with_D_per_cm": 2487, "normal_intensity_km_per_mol": {"r²SCAN+rVV10": 87, "rev-vdW-DF2": 86, "PBEsol": 22}, "in_plane_intensity_km_per_mol": {"PBEsol": 6500}, "bond_Å": {"r²SCAN+rVV10": 1.021, "rev-vdW-DF2": 1.032, "PBEsol": 1.038}, "force_constant_eV_per_Å2": 38.4, "hydrogen_bond": "2.20 Å from H to O"}, {"assignment": "bend of NH on two Si", "at": "N97 N98 N99 N100 N101 N102 N103 N104 N105", "mixed_with": "antisymmetric Si–N stretch of NH on two Si (13%)", "modes": 9, "harmonic_per_cm": {"r²SCAN+rVV10": 1193, "rev-vdW-DF2": 1169, "PBEsol": 1166}, "range_per_cm": [1186, 1234], "by_field_per_cm": {"normal": 1234, "in_plane": 1188}, "normal_intensity_km_per_mol": {"r²SCAN+rVV10": 230, "rev-vdW-DF2": 200, "PBEsol": 210}, "in_plane_intensity_km_per_mol": {"PBEsol": 1800}}, {"assignment": "bend of OH on Si", "at": "O133 O134 O135 O139 O140 O141 O145 O146 O147", "share_percent": 63, "mixed_with": "antisymmetric Si–N stretch of NH on two Si (10%); Si–O stretch of OH on Si (8%)", "modes": 9, "harmonic_per_cm": {"r²SCAN+rVV10": 996, "rev-vdW-DF2": 992, "PBEsol": 1047}, "range_per_cm": [990, 1017], "by_field_per_cm": {"normal": 1017, "in_plane": 990}, "normal_intensity_km_per_mol": {"r²SCAN+rVV10": 250, "rev-vdW-DF2": 220, "PBEsol": 220}, "in_plane_intensity_km_per_mol": {"PBEsol": 530}}, {"assignment": "Si–O stretch of OH on Si", "at": "O133 O134 O135 O139 O140 O141 O145 O146 O147", "share_percent": 77, "modes": 1, "harmonic_per_cm": {"r²SCAN+rVV10": 948, "rev-vdW-DF2": 918, "PBEsol": 934}, "harmonic_with_D_per_cm": 934, "normal_intensity_km_per_mol": {"r²SCAN+rVV10": 320, "rev-vdW-DF2": 270, "PBEsol": 260}, "in_plane_intensity_km_per_mol": {"PBEsol": 0.5}, "bond_Å": {"r²SCAN+rVV10": 1.632, "rev-vdW-DF2": 1.645, "PBEsol": 1.638}, "force_constant_eV_per_Å2": 26.0}, {"assignment": "antisymmetric Si–N stretch of NH on two Si", "at": "N97 N98 N99 N100 N101 N102 N103 N104 N105", "share_percent": 40, "mixed_with": "Si–O stretch of OH on Si (31%); bend of OH on Si (11%)", "modes": 11, "harmonic_per_cm": {"r²SCAN+rVV10": 943, "rev-vdW-DF2": 926, "PBEsol": 942}, "range_per_cm": [903, 952], "by_field_per_cm": {"normal": 907, "in_plane": 944}, "normal_intensity_km_per_mol": {"r²SCAN+rVV10": 62, "rev-vdW-DF2": 63, "PBEsol": 14}, "in_plane_intensity_km_per_mol": {"PBEsol": 3200}, "bond_Å": {"r²SCAN+rVV10": 1.717, "rev-vdW-DF2": 1.727, "PBEsol": 1.73}, "force_constant_eV_per_Å2": 19.5}, {"assignment": "Si–O stretch of OH on Si", "at": "O133 O134 O135 O139 O140 O141 O145 O146 O147", "share_percent": 52, "mixed_with": "antisymmetric Si–N stretch of NH on two Si (40%)", "modes": 6, "harmonic_per_cm": {"r²SCAN+rVV10": 880, "rev-vdW-DF2": 853, "PBEsol": 859}, "range_per_cm": [880, 886], "harmonic_with_D_per_cm": 904, "normal_intensity_km_per_mol": {"r²SCAN+rVV10": 0.0, "rev-vdW-DF2": 0.0, "PBEsol": 0.5}, "in_plane_intensity_km_per_mol": {"PBEsol": 1200}, "bond_Å": {"r²SCAN+rVV10": 1.632, "rev-vdW-DF2": 1.645, "PBEsol": 1.638}, "force_constant_eV_per_Å2": 26.0}, {"assignment": "bend of NH on two Si", "at": "N97 N98 N99 N100 N101 N102 N103 N104 N105", "share_percent": 72, "mixed_with": "torsion of OH on Si (15%); bend of OH on Si (6%)", "modes": 9, "harmonic_per_cm": {"r²SCAN+rVV10": 812, "rev-vdW-DF2": 818, "PBEsol": 850}, "range_per_cm": [807, 823], "by_field_per_cm": {"normal": 823, "in_plane": 812}, "harmonic_with_D_per_cm": 599, "normal_intensity_km_per_mol": {"r²SCAN+rVV10": 15, "rev-vdW-DF2": 18, "PBEsol": 21}, "in_plane_intensity_km_per_mol": {"PBEsol": 610}}, {"assignment": "torsion of OH on Si", "at": "O133 O134 O135 O139 O140 O141 O145 O146 O147", "share_percent": 60, "mixed_with": "bend of NH on two Si (23%)", "coupling_percent": 7, "modes": 3, "harmonic_per_cm": {"r²SCAN+rVV10": 587, "rev-vdW-DF2": 594}, "range_per_cm": [579, 587], "harmonic_with_D_per_cm": 474, "normal_intensity_km_per_mol": {"r²SCAN+rVV10": 220, "rev-vdW-DF2": 220}}], "strongest_left_out_for_their_coupling": ["torsion of OH on Si", "symmetric Si–N stretch of NH on two Si", "skeletal bend at Si on three N and O", "skeletal bend at NH on two Si"], "agreement": "rev-vdW-DF2's wavenumbers lie a mean 1.9% below r²SCAN+rVV10's, and it agrees on the order of 10 of 10 pairs of bands 20 to 200 cm⁻¹ apart. PBEsol's wavenumbers lie a mean 1.4% below r²SCAN+rVV10's, and it agrees on the order of 10 of 10 pairs of bands 20 to 200 cm⁻¹ apart.", "positions_Å": "Si85 1.54 2.22 11.76; Si86 1.54 9.81 11.76; Si87 -5.04 6.02 11.76; Si88 3.89 4.02 11.76; Si89 3.89 11.62 11.76; Si90 -2.69 7.82 11.76; Si91 1.15 5.16 11.76; Si92 1.15 12.75 11.76; Si93 -5.43 8.96 11.76; N97 -0.17 10.01 11.72; N98 -6.75 6.22 11.72; N99 -0.17 2.42 11.72; N100 4.57 2.45 11.72; N101 4.57 10.04 11.72; N102 -2.01 6.24 11.72; N103 -4.40 10.33 11.72; N104 2.18 6.53 11.72; N105 2.18 14.13 11.72; H124 4.10 1.82 12.38; H125 4.10 9.42 12.38; H126 -2.48 5.62 12.38; H127 -3.63 10.24 12.38; H128 2.95 6.44 12.38; H129 2.95 14.04 12.38; H130 -0.47 10.73 12.38; H131 -7.05 6.93 12.38; H132 -0.47 3.13 12.38; O133 2.06 1.39 13.07; O134 2.06 8.99 13.07; O135 -4.52 5.19 13.07; H136 1.87 0.44 13.00; H137 1.87 8.04 13.00; H138 -4.71 4.24 13.00; O139 4.34 4.89 13.07; O140 4.34 12.49 13.07; O141 -2.24 8.69 13.07; H142 5.26 5.20 13.00; H143 5.26 12.80 13.00; H144 -1.32 9.00 13.00; O145 0.17 5.11 13.07; O146 0.17 12.71 13.07; O147 -6.41 8.91 13.07; H148 -0.55 5.76 13.00; H149 -0.56 13.35 13.00; H150 -7.13 9.55 13.00"}, "run_times": ["r²SCAN+rVV10 relaxation in VASP, after a rough warm-up in PBEsol (150 atoms): 448 s on 32 vCPUs (AMD EPYC).", "r²SCAN+rVV10 force constants and dipole derivatives by finite differences in VASP, after a rough warm-up in PBEsol, 6 runs (150 atoms): 1,915 to 6,641 s each on 32 vCPUs (AMD EPYC, Intel Xeon).", "rev-vdW-DF2 relaxation in VASP, after a rough warm-up in PBEsol (150 atoms): 1,363 s on 16 vCPUs (AMD EPYC).", "rev-vdW-DF2 force constants and dipole derivatives by finite differences in VASP, after a rough warm-up in PBEsol, 6 runs (150 atoms): 1,481 to 3,744 s each on 16 vCPUs (AMD EPYC).", "PBEsol relaxation in VASP, after a rough warm-up in PBEsol (150 atoms): 1,290 s on 16 vCPUs (AMD EPYC).", "PBEsol force constants and dipole derivatives by finite differences in VASP, after a rough warm-up in PBEsol, 6 runs (150 atoms): 957 to 1,509 s each on 16 vCPUs (AMD EPYC, Intel Xeon).", "PBEsol Born charges by perturbation theory in VASP, after a rough warm-up in PBEsol (150 atoms): 3,742 s on 16 vCPUs (AMD EPYC)."]}